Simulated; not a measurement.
{"formula": "Ca4Mn2Al2O11", "space_group": "Fmmm", "property": "effective masses", "method": {"name": "r²SCAN+U without spin–orbit coupling or phonons, as the bare bands' conductivity masses, averaged over each edge's carriers at 300 K", "program": "The DFT code and BoltzTraP2 26.3.1", "known_error": "We have no test on magnets, whose masses depend strongly on the functional and the U."}, "notes": ["A carrier's mass is the harmonic mean over directions.", "The distance to the next band is the least at one k-point, among the states within 0.1 eV of the edge.", "The moments are held in their order, which a real crystal may have lost at 300 K. Another order, even of nearly the same energy, can halve or double a heavy mass.", "Values are capped at 50 mₑ. A heavier mass is only rough, and the interpolation's noise can make it far too light.", "These masses can depend strongly on the U, and with the same U two codes differed by a quarter in one of our tests. Real carriers in such a crystal may hop as small polarons, which are left out.", "The remaining notes are on the crystal's structure and ground state.", "In our tests on oxides, the gap in r²SCAN with a U missed measured ones by 0.5 eV on average, and was about as often too wide as too narrow.", "r²SCAN+U can choose the wrong magnetic order, or give one to a crystal that really has none."], "caution": "Some of these results are doubtful; see the notes after them.", "values": {"electron_mass_mₑ": 0.59, "electron_masses_by_direction_mₑ": {"along a": 0.33, "along b": 0.49, "along c": "over 50"}, "electron_density_of_states_mass_mₑ": 1.6, "effective_density_of_conduction_states_at_300_K_per_cm3": 5.2e+19, "distance_to_the_next_conduction_band_of_its_spin_eV": 0.0, "hole_mass_mₑ": 1.5, "hole_masses_by_direction_mₑ": {"along b": 0.97, "along a": 0.99, "along c": "over 50"}, "hole_density_of_states_mass_mₑ": 2.0, "effective_density_of_valence_states_at_300_K_per_cm3": 7e+19, "distance_to_the_next_valence_band_of_its_spin_eV": 0.64}, "structure": {"cell": {"a": 7.451, "b": 7.592, "c": 29.24}, "sites": [["Ca", "16m", 0, 0.2216, 0.0711], ["Ca", "16m", 0, 0.2484, 0.1933], ["Mn", "16n", 0.2424, 0, 0.3754], ["Al", "8d", 0.25, 0, 0.25], ["Al", "8g", 0.3243, 0, 0], ["O", "8f", 0.25, 0.25, 0.25], ["O", "8h", 0, 0.3353, 0], ["O", "8i", 0, 0, 0.1315], ["O", "8i", 0, 0, 0.2411], ["O", "8i", 0, 0, 0.3927], ["O", "16j", 0.25, 0.25, 0.1215], ["O", "16n", 0.2013, 0, 0.3157], ["O", "16n", 0.2115, 0, 0.0524]], "relaxed_in": "r²SCAN+U (U = 1.7 eV on Mn)", "starting_structure": "a calculated one from the Alexandria database"}, "ground_state": {"method": "r²SCAN+U", "program": "dft", "energy_above_hull_meV_per_atom": 43, "magnetic_order": "antiferromagnetic"}, "notes_on_the_results": {"notes": ["Electrons: 0.33 mₑ along a, 0.49 along b and 2000 along c, with a harmonic mean of 0.59. Their density-of-states mass, with all bands and valleys, is 1.62 mₑ. Two bands of one spin meet at the edge, to within 5 meV.", "Holes: 0.97 mₑ along b, 0.99 along a and over 96000 along c, with a harmonic mean of 1.47. Their density-of-states mass, with all bands and valleys, is 1.99 mₑ. At the edge's own wavevector, the next band of its spin lies 0.72 eV lower. Among the states within 0.1 eV of the edge, that vertical distance falls to about 0.64 eV.", "The gap of these bands, 0.12 eV, is well under HSE06's, 1.07, but HSE06 can overstate the gaps of such compounds, so either may be the nearer.", "The real crystal may be a metal, without these band edges.", "The magnetic cell is twice as large as the crystal's primitive cell. That folds the bands, so the next band can be the same one, brought from another wavevector."]}, "run_times": {"this_property": ["r²SCAN+U single point with band energies, 9 runs (76 atoms, 160 k-points, spin-polarised): from 75 s (bands at 1 k-point) to 6.5 min (bands at 160 k-points) on 16 vCPUs (AMD EPYC), summing to 39 min.", "BoltzTraP2, band interpolation and Boltzmann transport (76 atoms, 6 bands, 388 irreducible k-points): 4 s on 4 vCPUs (AMD EPYC).", "Together these used 10 vCPU-hours."]}}